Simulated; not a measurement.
{"what": "The least recoil energy that knocks H off a surface, as in sputtering and in the ion step of plasma atomic layer etching", "surface": "α-cristobalite SiO₂(101) with 4.9 single silanols per nm², then modified (added HF: 6 in the cell, or 3.7 per nm²)", "kick": "It's given to the H atom, and not to the ligands that hang on it, along the outward normal.", "series": "Other records change the material, its ending, the modifier, its coverage, the kicked atoms or the angle.", "method": "Born–Oppenheimer molecular dynamics in plane-wave PAW DFT, with r²SCAN in VASP, a cutoff of 400 eV and no dipole correction. It has Γ alone, Gaussian smearing of 0.08 eV, whose free energy it follows, and the PAW files F, H, O and Si.", "search": "The kicked atoms are given one common velocity, and the rest start still, at 0 K. Velocity Verlet moves them on VASP's forces, with no thermostat and a time step that keeps each move under about 0.1 Å. As bonds stretch, the electrons are solved again from spin-polarised starts, and a lower state is taken. A trial near the threshold then goes back to about where that state became the lower. The energy that it still gains is added to the outward motion of the kicked atoms and their ligands. A trial ends once the leading atom has turned back, or has come clear, with whatever it carries, by 2.5 Å more than the covalent radii's sum and at least 4 Å, or by 0.8 Å less once it's over the whole slab and pulled by under 0.2 eV/Å. One that does neither in 1.6 ps or 700 steps, or that nears the slab's next image, counts as not leaving. One that is clear counts as leaving if it has energy to spare. That is its kinetic energy along the normal, less the binding that remains and the numerical drift of the total energy, of which a hot molecule, or one with atoms that weren't kicked, is charged only its rise's share. The binding comes from the slab and the fragment calculated apart, each neutral and as it stands. Kicks are tried until one that takes it off and one that doesn't lie within 6%. That assumes that a stronger kick never does less, which can fail where the atom runs into others or can take them with it. Where that seemed likely, a weaker kick was tried too.", "limits": "This is one site and one direction, and counts only the first flight. What leaves is taken to be neutral, and the electrons stay in their lowest state that was found. Their total spin is free to change, which a real flight may be too quick for, and would then cost more. There are no vibrations, which would spread the threshold, and no spin–orbit coupling, which would lower it for a heavy open-shell atom. It isn't the ion energy at which sputtering begins, since an ion passes on only part of its energy, and that has to be turned outwards.", "check_against_measurements": "Three thresholds in r²SCAN were checked against electron-beam damage. A threshold's largest part is the energy to free an atom, which was checked by 24 elements' cohesive energies, without zero-point or spin–orbit terms. In r²SCAN those are a mean of 0.36 eV (6%) off, and the differences between elements 0.51 eV (25%), of which 94% have the right sign. The three thresholds meet the marks that were set beforehand, and those differences miss theirs, of 20%. Neither check has a surface of this sort, so it's unchecked.", "slab": "F₆H₂₂O₆₄Si₃₂, over 163 Å². The slab was cut from the bulk crystal, with two sheets of tetrahedra. Its lowest layers are held at the bulk's places, and their cut bonds are capped with H. Its top was annealed with the learned potential PET-MAD-S 1.6, and r²SCAN+rVV10 then chose among several forms. The modified layer is the lowest, in r²SCAN+rVV10 in our DFT code, of those that learned potentials proposed after 9,548 trial structures. A plasma leaves a layer that is less ordered, and often thicker. Its lattice is r²SCAN+rVV10's, from our DFT code. Its free atoms were relaxed in r²SCAN in VASP, to a largest force of 0.02 eV/Å.", "threshold_in_r²SCAN": {"eV": 3.82, "between_eV": [3.743, 3.897], "found": "as the middle of those two kicks, to within 2.0%", "the_H_leaves_just_above_it_as": "HF"}, "the_kicked_atoms": {"about": "In r²SCAN, before the kick. Bonds are judged by distance, up to 1.25 times the covalent radii's sum, but none is counted between a compound's cations, and only one for an H on a non-metal. Bader's charges scatter by about 0.1 e between like atoms.", "kicked_mass_Da": 1.0, "depth_of_the_H_under_the_highest_atom_Å": 0.33, "bonds_to_the_rest_Å": {"H–F": [1.01]}, "Bader_charges_e": {"the_kicked_H": 0.77, "mean_of_the_atoms_that_hold_it": {"F": -0.83}}, "the_slab's_gap_on_these_k_points_eV": 6.23}, "frozen_removal_energy": {"about": "The energy to take the kicked atoms far away with every atom frozen, theirs and the slab's, as single points on the r²SCAN structure. The slab and the free atoms are each neutral, and each the lowest that a few starting spins led to. The other methods start from r²SCAN's electronic states, and only rVV10 has long-range dispersion. Nothing relaxes, so it's more than a desorption energy.", "eV": {"r²SCAN": 6.21, "r²SCAN+rVV10": 6.23, "PBEsol": 6.37, "RPBE": 5.8, "HSE06": 6.38}, "the_methods": "agree that it costs energy", "spread_eV": 0.58, "spread_%_of_r²SCAN's": 9.4, "moments_in_r²SCAN_μB": {"free H": 1, "the slab that is left": 1.0}}, "trials_in_r²SCAN": [{"kick_eV": 2.826, "outcome": "HF hadn't come clear when the time ran out, though any bonds to the slab were stretched far or broken", "after_fs": 448, "steps_calculated": 701, "highest_rise_of_its_centre_with_any_ligands_still_near_it_Å": 1.46, "drift_of_the_total_energy_%_of_the_kick": 63.8}, {"kick_eV": 3.319, "outcome": "the H turned back", "after_fs": 355, "steps_calculated": 660, "highest_rise_of_its_centre_with_any_ligands_still_near_it_Å": 2.45, "drift_of_the_total_energy_%_of_the_kick": 43.7}, {"kick_eV": 3.596, "outcome": "OH₃F hadn't come clear when the time ran out, though any bonds to the slab were stretched far or broken", "after_fs": 363, "steps_calculated": 701, "highest_rise_of_its_centre_with_any_ligands_still_near_it_Å": 2.23, "drift_of_the_total_energy_%_of_the_kick": 58.1}, {"kick_eV": 3.743, "outcome": "HF hadn't come clear when the time ran out, though any bonds to the slab were stretched far or broken", "after_fs": 355, "steps_calculated": 701, "highest_rise_of_its_centre_with_any_ligands_still_near_it_Å": 2.34, "drift_of_the_total_energy_%_of_the_kick": 59.6}, {"kick_eV": 3.897, "outcome": "HF leaves", "after_fs": 386, "steps_calculated": 668, "highest_rise_of_its_centre_with_any_ligands_still_near_it_Å": 3.51, "spare_eV": 0.18, "drift_of_the_total_energy_%_of_the_kick": 41.1}, {"kick_eV": 4.828, "outcome": "HF leaves", "after_fs": 215, "steps_calculated": 350, "highest_rise_of_its_centre_with_any_ligands_still_near_it_Å": 3.06, "binding_that_remains_eV": 0.1, "spare_eV": 0.4, "drift_of_the_total_energy_%_of_the_kick": 17.7}, {"kick_eV": 5.374, "outcome": "HF leaves", "after_fs": 248, "steps_calculated": 426, "highest_rise_of_its_centre_with_any_ligands_still_near_it_Å": 2.69, "spare_eV": 0.3, "gained_by_changes_of_spin_state_eV": 0.03, "drift_of_the_total_energy_%_of_the_kick": 17.7}, {"kick_eV": 6.322, "outcome": "HF comes clear, but would fall back", "after_fs": 282, "steps_calculated": 610, "highest_rise_of_its_centre_with_any_ligands_still_near_it_Å": 2.65, "binding_that_remains_eV": 0.18, "spare_eV": -0.18, "gained_by_changes_of_spin_state_eV": 0.01, "drift_of_the_total_energy_%_of_the_kick": 14.3}, {"kick_eV": 6.67, "outcome": "H leaves", "after_fs": 33, "steps_calculated": 49, "highest_rise_of_its_centre_with_any_ligands_still_near_it_Å": 0.47, "kinetic_energy_along_the_normal_eV": 0.13, "binding_that_remains_eV": 0.01, "spare_eV": 0.11, "gained_by_changes_of_spin_state_eV": 0.01, "drift_of_the_total_energy_%_of_the_kick": 0.1}, {"kick_eV": 8.994, "outcome": "H leaves", "after_fs": 11, "steps_calculated": 38, "highest_rise_of_its_centre_with_any_ligands_still_near_it_Å": 0.21, "kinetic_energy_along_the_normal_eV": 2.64, "binding_that_remains_eV": 0.02, "spare_eV": 2.62, "gained_by_changes_of_spin_state_eV": 0.03, "drift_of_the_total_energy_%_of_the_kick": 0.2}], "the_slowest_flight_that_left": {"about": "In r²SCAN, after the kick of 3.897 eV. The rise, the kinetic energy and the pull are along the normal, for the centre of mass of the kicked atoms with any ligands that hung on them, less any that have broken away. Their moment is that within the PAW spheres, which hold only part of it.", "columns": ["fs", "rise_Å", "kinetic_energy_eV", "the_cell's_potential_energy_eV", "pull_back_eV_per_Å", "moment_μB"], "rows": [[65.52, 0.51, 0.1, 3.03, -0.68, 0.0], [138.09, 1.0, 0.13, 2.82, 0.37, 0.0], [226.08, 1.5, 0.07, 2.72, -0.14, 0.0], [283.54, 2.0, 0.08, 2.78, -0.34, 0.0], [322.08, 2.5, 0.27, 2.78, -0.12, 0.0], [352.97, 3.0, 0.26, 2.81, 0.08, 0.0], [385.63, 3.5, 2.69, -0.05, 0.0]], "as_HF_comes_clear": {"angle_from_the_normal_deg": 37, "kinetic_energy_of_its_sideways_motion_eV": 0.14, "kinetic_energy_of_its_rotation_and_vibration_eV": 1.48, "kinetic_energy_of_the_slab_eV": 1.13, "largest_move_of_an_atom_of_the_slab_Å": 2.71}}, "least_energy_of_a_particle_that_could_give_the_kick": {"about": "By the kinematics of one elastic head-on collision, from the r²SCAN threshold. They hold only for one direct hit from behind the atom, as by an electron that has crossed a thin foil, and aren't thresholds for a plasma's ions.", "an_ion_eV": {"He": 5.94, "Ne": 21.1, "Ar": 39.8, "Kr": 81.3, "Xe": 126.0}, "an_electron_keV": 1.75}, "tests_of_the_method": {"The frozen removal energy in r²SCAN on a shifted 2×2 mesh": {"eV": 6.21, "difference_eV": 0.0, "difference_%": 0.0}, "The whole search in PBEsol, on the slab relaxed in it at the same lattice": {"eV": 6.6, "difference_eV": 2.78, "difference_%": 72.8, "between_eV": [6.501, 6.702]}, "The whole search in RPBE, on the slab relaxed in it at the same lattice": {"eV": 3.55, "difference_eV": -0.27, "difference_%": -7.0, "between_eV": [3.518, 3.711]}}, "structure": {"about": "In Å, with atoms counted from 0.", "cell": [[12.857, 0.0, 0.0], [-2.052, 12.692, 0.0], [0.0, 0.0, 23.7]], "symbols": ["O", "O", "O", "O", "Si", "Si", "Si", "Si", "O", "O", "O", "O", "Si", "Si", "Si", "Si", "O", "O", "O", "O", "O", "O", "O", "O", "Si", "Si", "Si", "Si", "O", "O", "O", "O", "H", "H", "H", "H", "H", "H", "H", "H", "Si", "Si", "O", "O", "O", "O", "O", "O", "O", "O", "Si", "Si", "O", "O", "Si", "Si", "O", "O", "O", "O", "Si", "Si", "O", "O", "Si", "Si", "O", "O", "O", "O", "O", "O", "Si", "Si", "O", "O", "O", "O", "O", "O", "O", "O", "Si", "Si", "O", "O", "Si", "Si", "O", "O", "O", "O", "Si", "Si", "O", "O", "Si", "Si", "O", "O", "O", "O", "O", "O", "H", "H", "F", "F", "H", "F", "H", "H", "H", "F", "H", "F", "H", "H", "F", "H", "H", "H", "H", "H"], "positions": [[7.535, 10.621, 3.332], [5.86, 1.102, 3.332], [11.262, 7.448, 3.332], [2.133, 4.275, 3.332], [8.264, 12.061, 3.355], [6.589, 2.542, 3.355], [-0.866, 8.888, 3.355], [2.862, 5.715, 3.355], [9.266, 0.518, 3.774], [5.539, 3.691, 3.774], [10.942, 10.037, 3.774], [1.812, 6.864, 3.774], [3.929, 9.813, 3.843], [2.254, 0.294, 3.843], [7.656, 6.64, 3.843], [11.383, 3.467, 3.843], [5.402, 9.162, 3.898], [1.675, 12.335, 3.898], [9.129, 5.989, 3.898], [0.0, 2.816, 3.898], [4.058, 11.358, 4.29], [2.383, 1.84, 4.29], [7.785, 8.186, 4.29], [11.512, 5.013, 4.29], [6.907, 9.536, 4.345], [5.232, 0.017, 4.345], [10.634, 6.363, 4.345], [1.505, 3.19, 4.345], [9.48, 12.096, 4.414], [7.806, 2.577, 4.414], [0.351, 8.923, 4.414], [4.078, 5.75, 4.414], [8.755, 12.333, 2.0], [7.08, 2.814, 2.0], [-0.375, 9.16, 2.0], [3.353, 5.987, 2.0], [3.405, 9.703, 2.474], [1.73, 0.184, 2.474], [7.132, 6.53, 2.474], [10.859, 3.357, 2.474], [9.106, 1.72, 4.845], [5.381, 4.895, 4.852], [2.952, 9.019, 4.864], [-0.776, 12.193, 4.864], [6.91, 10.144, 5.848], [5.236, 0.613, 5.852], [8.929, 1.128, 6.334], [5.232, 4.324, 6.354], [5.607, 8.444, 7.357], [1.894, 11.616, 7.398], [6.362, 9.863, 7.34], [4.695, 0.346, 7.35], [5.333, 11.023, 7.794], [3.669, 1.516, 7.785], [9.555, 1.272, 7.82], [5.81, 4.486, 7.862], [11.013, 0.608, 7.916], [7.28, 3.827, 7.98], [2.213, 9.162, 8.246], [-1.489, 12.323, 8.213], [4.996, 7.349, 8.389], [1.291, 10.484, 8.393], [7.586, 9.904, 8.4], [5.928, 0.404, 8.4], [5.195, 12.274, 8.795], [3.514, 2.751, 8.806], [8.558, 0.494, 8.818], [4.803, 3.691, 8.831], [5.025, 7.874, 9.911], [1.352, 10.91, 9.942], [3.488, 9.524, 11.153], [1.887, -0.083, 11.171], [3.7, -4.627, 4.847], [-0.026, -1.455, 4.845], [-2.451, 2.679, 4.863], [-6.176, 5.852, 4.861], [1.516, 3.79, 5.85], [-0.139, -5.696, 5.834], [3.488, -5.222, 6.332], [-0.23, -2.068, 6.323], [0.237, 2.093, 7.393], [-3.479, 5.272, 7.297], [0.977, 3.517, 7.348], [-0.693, -5.984, 7.317], [-0.059, 4.684, 7.774], [-1.739, -4.837, 7.758], [4.109, -5.074, 7.818], [0.4, -1.915, 7.804], [5.567, -5.753, 7.883], [1.856, -2.597, 7.88], [-3.168, 2.83, 8.23], [-6.927, 6.032, 8.297], [-0.338, 0.962, 8.406], [-4.048, 4.166, 8.322], [2.198, 3.579, 8.407], [0.51, -5.951, 8.395], [-0.226, 5.912, 8.8], [-1.896, -3.609, 8.788], [3.119, -5.837, 8.845], [-0.599, -2.672, 8.83], [-0.211, 1.362, 9.952], [-4.385, 2.47, 11.244], [-1.729, 2.897, 11.28], [-3.976, -6.014, 11.539], [-0.844, 1.979, 10.467], [-5.06, 3.183, 11.315], [-3.875, 4.791, 9.773], [-4.248, -8.392, 11.266], [-4.1, -7.397, 11.382], [-2.094, -4.189, 10.256], [-3.128, -5.643, 11.26], [2.453, 0.682, 11.336], [0.716, 11.559, 10.384], [5.02, 11.752, 10.289], [-4.663, -5.546, 11.008], [-0.453, 5.345, 10.266], [-1.55, 3.832, 11.118], [4.355, 8.509, 10.33], [3.331, 2.192, 10.28], [-4.741, 1.709, 11.715], [2.656, 9.9, 10.797], [4.056, 10.295, 11.287], [-2.712, 2.777, 11.284], [1.075, 0.31, 10.786]], "held_atoms": [0, 1, 2, 3, 4, 5, 6, 7, 8, 9, 10, 11, 12, 13, 14, 15, 16, 17, 18, 19, 20, 21, 22, 23, 24, 25, 26, 27, 28, 29, 30, 31, 32, 33, 34, 35, 36, 37, 38, 39], "kicked_atoms": [108], "direction_of_the_kick": [0, 0, 1], "moves_of_over_0.2_Å_by_the_end_of_the_trial_at_3.897_eV": {"O 70": [-0.14, -0.21, 0.14], "O 101": [-0.43, -0.74, -0.25], "O 102": [0.33, 0.28, 0.43], "O 103": [-0.82, 1.59, 1.35], "H 105": [-0.54, -0.91, -0.18], "F 107": [0.02, -2.26, 3.52], "H 108": [0.67, -3.74, 3.47], "H 110": [-2.09, 1.56, 0.75], "H 111": [-0.13, 0.2, -0.13], "H 114": [0.74, 1.37, 1.63], "H 116": [-0.17, -0.7, 1.47], "H 117": [-0.12, -0.23, -0.1], "H 119": [0.31, -0.28, 0.09], "H 120": [-0.26, -0.39, 0.41], "H 121": [-0.32, -0.12, -0.23], "H 122": [1.62, 1.3, 0.28], "H 123": [0.02, -0.26, 0.12]}}, "run_times": ["r²SCAN relaxation in VASP (124 atoms): 603 s on 32 vCPUs (AMD EPYC).", "single point in VASP (r²SCAN), 10 runs (122 to 124 atoms): 72 to 470 s each on 32 vCPUs (AMD EPYC, Intel Xeon).", "single points of a free atom or molecule in VASP, in several spin states (r²SCAN), 5 runs (1 to 2 atoms): 19 to 291 s each on 16 vCPUs (AMD EPYC, Intel Xeon).", "a leg of a r²SCAN trajectory in VASP, 39 runs (124 atoms): 138 to 4,622 s each on 32 vCPUs (AMD EPYC, Intel Xeon).", "PBEsol relaxation in VASP (124 atoms): 434 s on 32 vCPUs (AMD EPYC).", "a leg of a PBEsol trajectory in VASP, 13 runs (124 atoms): 652 to 4,569 s each on 32 vCPUs (AMD EPYC, Intel Xeon).", "single point in VASP (PBEsol), 3 runs (122 to 123 atoms): 32 to 146 s each on 32 vCPUs (AMD EPYC, Intel Xeon).", "single points of a free atom or molecule in VASP, in several spin states (PBEsol), 2 runs (1 to 2 atoms): 11 to 29 s each on 16 vCPUs (Intel Xeon).", "RPBE relaxation in VASP (124 atoms): 723 s on 32 vCPUs (AMD EPYC).", "a leg of a RPBE trajectory in VASP, 7 runs (124 atoms): 423 to 4,528 s each on 32 vCPUs (AMD EPYC, Intel Xeon).", "single point in VASP (RPBE), 3 runs (122 atoms): 28 to 46 s each on 32 vCPUs (AMD EPYC, Intel Xeon).", "single points of a free atom or molecule in VASP, in several spin states (RPBE), 3 runs (2 atoms): 16 to 22 s each on 16 vCPUs (AMD EPYC, Intel Xeon).", "single points in VASP (r²SCAN, r²SCAN+rVV10, PBEsol, RPBE), 2 runs (123 to 124 atoms): 126 to 226 s each on 32 vCPUs (AMD EPYC).", "single points of a free atom or molecule in VASP, in several spin states (r²SCAN, r²SCAN+rVV10, PBEsol, RPBE) (1 atoms): 44 s on 16 vCPUs (Intel Xeon).", "r²SCAN single point in VASP, with Bader's charges by critic2 (124 atoms): 103 s on 32 vCPUs (AMD EPYC).", "single points in VASP (r²SCAN, HSE06), 2 runs (123 to 124 atoms): 404 to 792 s each on 32 vCPUs (AMD EPYC).", "single points of a free atom or molecule in VASP, in several spin states (r²SCAN, HSE06) (1 atoms): 64 s on 16 vCPUs (AMD EPYC)."]}